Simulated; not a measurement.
{"film": "amorphous Ga–Zn oxide (Ga:Zn = 1:1)", "defect": "one H in an oxygen vacancy", "series": "Single H atoms in oxygen vacancies in amorphous Ga–Zn oxide (Ga:Zn = 1:1), from site to site", "method": "Plane-wave PAW DFT in our DFT code, at the one k-point (¼, ¼, ¼) and at the film's own fixed lattice. r²SCAN found the structures, with the middle of a smooth cutoff at 330 eV in the searches and then at 540 eV. HSE06, DD-PBE0 and HISS are single points at those structures, at 510 eV. DD-PBE0 has 1/ε∞ = 0.306 of exact exchange, by the film's calculated ε∞, and HISS is a double range-separated hybrid. An even number of electrons was relaxed without spin, and then tested for a lower magnetic state in r²SCAN, but in the hybrids only at saddles with a narrow gap. \"HSE06, relaxed\" is no single point, but has each structure converged again in HSE06. At each charge DFT relaxed starting structures about the site, and for a full shell that stayed there a learned potential proposed more. The lowest form at the site was taken, which needn't be the lowest in the cell. Where hops were searched, it then settled, step by step, into any lower minimum that it reaches with its electrons kept, either over less than 0.2 eV or, if that minimum is no hop away, by a way no higher than its lowest hop. Values are for the settled form unless they say otherwise. Only forms with the H on metal were searched, and a hydroxyl beside trapped electrons may lie lower. Further electrons count as the defect's if a metal within 4.2 Å of the H has a good share of them, so their trap may be a new bond beside it. Some starts at −1 moved metals or an O by 1 to 3 Å to make room for one, and how fast such a form arises is unknown. The learned potential followed up only the first round of those starts, and only where that gave a new or lower form. A formation energy has the Fermi level at the conduction edge, counts O from ½O₂ and H from ½H₂ at rest, and has Kumagai and Oba's correction for a charge's images. A level (q/q′) is the Fermi level at which those charges tie. Levels are counted from the same method's conduction edge in the perfect cell, with its atoms at rest, so a negative one is in the gap and a positive one in the band. That edge is at Γ, from a 2×2×2 mesh. Electrons that spread over more than a quarter of the atoms are the band's, and give no value. Atoms' shares and charges, lengths and harmonic wavenumbers are r²SCAN's. A free energy adds the ideal gas and three modes for each atom that comes or goes, and no other change in the film's vibrations or edges. To see whether the glass itself had relaxed, each full shell's form was undone, with any missing O put back in the best of up to 25 holes. A form one hop away wasn't, and may include such a gain. It's the end of one of the lowest few hops, and others may end lower. In, Ga and Zn count as bonded to O within 2.65, 2.35 and 2.5 Å, and to H within 2.45, 2.2 and 2.25. A bond to O is broken or made if it passes that by 0.15 Å on both sides. Coordinates are in Å from the O, the vacant site, the H or the middle of two H.", "film's_making": "The film is modelled by 8 cubic, periodic and stoichiometric cells of 162 atoms, with no surface and no hydrogen of their own. A learned potential cooled each from a melt, at 10 K/ps from 1,900 to 700 K, at no pressure. r²SCAN relaxed the cells to zero pressure, though a cube keeps a shear stress of about 1 GPa, and aged them: it put a vacancy (neutral, and +2) or a proton at each O, or a hydride beside each metal atom, relaxed, undid that and relaxed again, and kept any form that was over 0.04 eV lower with no O–O or metal–metal bond. A wider search can still find lower ones. A sputtered or ALD film isn't made so, and its structure may differ.", "known_errors": "At 34 sites r²SCAN's search was repeated with twice the effort and another seed. Of their 60 forms, 49 kept their energy within 0.05 eV. Seven came out lower, by up to 0.4 eV (about 30% of r²SCAN's gap), and four higher, by up to 0.75. Forms in five compositions were relaxed again in cells eight times as large, in r²SCAN at the lower cutoff and with no new search. Some bare vacancies then gave their electrons to the band, and fell by 0.4 to 1.5 eV (30% of r²SCAN's gap or more), so the small cell can hold forms that a film wouldn't. They were all three neutral ones whose filled level lay within 0.3 eV of the conduction edge, three of 13 from there to 0.7, and seven of nine at +1 within 0.6, but none of 13 deeper forms. With electrons kept at the defect, 39 levels moved by 0.05 eV (root mean square; 4% of that gap), and 81 formation energies by 0.06, but 20 others, in which more than five atoms move over 0.5 Å, by 0.18 (15%). At the same structures, 16 r²SCAN levels differed in VASP by 0.04 eV, and 40 formation energies by 0.07 (root mean squares; 3 and 5% of the gap). From each method's conduction edge, 29 levels lay on average 0.57 eV higher in r²SCAN than in the RPA with G₀W₀'s edge, and 0.40 higher in HSE06 (19 and 14% of G₀W₀'s gap). DD-PBE0's and HISS's differed from the RPA's by 2 and 5% of it (root mean squares), though their gaps are 17% wider. Those tests were made before starts that rearrange the film were added at −1. With about twice the starts, that form's energy then stayed within 0.05 eV at 11 of 16 sites, fell at two, by up to 0.7 eV (about half of r²SCAN's gap), and rose at three, by up to 0.5. In cells eight times as large, 20 forms with two electrons trapped beside one H were relaxed again too. Five of the nine whose filled level lay over r²SCAN's conduction edge or within 0.3 eV of it gave them to the band, but none of 11 deeper ones. With their electrons kept, their levels moved by 0.05 eV (root mean square; 3% of r²SCAN's gap). ", "lab_check": "We found no measured thermodynamic level or formation energy of this defect in an amorphous film, so those and their trends with composition are unchecked. In crystalline ZnO, r²SCAN makes H on an O site a shallow donor, as is observed. Five of hydrogen's harmonic wavenumbers in crystalline ZnO and In₂O₃ were 5.3% from measured ones in r²SCAN (root mean square, with the stretches' anharmonicity taken out), which just misses our bar of 5%. This defect's two were 8% low and 5% high. HSE06's gap of amorphous InGaZnO₄ is 21% under measured ones, and DD-PBE0's and HISS's are 8 to 9% over.", "cell": {"atoms": "Ga36 Zn36 O90", "side_Å": 12.7, "film's_density_g/cm³": 5.17}, "site": "cell 5, site 79 (Ga3), an O that was chosen at random, apart from its cell's others", "that_O_in_the_perfect_film": {"its_metals_(and_how_many_O_each_has)": "Ga at 1.88 Å (4 O), Ga at 1.88 Å (4 O), Ga at 1.97 Å (5 O)", "Bader_charge_e": -1.31, "electron's_potential_energy_over_the_mean_at_O_eV": -0.64, "atoms_within_3.5_Å_xyz": "O 0.00 0.00 0.00; Ga 0.77 -0.95 -1.42; Ga -1.86 0.20 0.14; Ga 0.97 1.70 0.22; O 0.73 2.07 -1.61; O 0.90 1.08 2.45; O -2.27 1.29 -1.30; O 2.54 -0.44 -1.41; Zn -0.82 1.40 -2.55; O 0.01 -0.46 -3.05; O -2.46 0.97 1.68; O 0.55 -2.76 -1.40; O 0.00 3.11 0.97; O -3.08 -1.13 -0.45; O 2.80 1.79 0.59"}, "cell's_gap_eV": {"r²SCAN": 1.92, "HSE06": 3.17, "DD-PBE0": 4.44, "HISS": 4.1, "HSE06, relaxed": 3.19}, "calculated_static_permittivity_in_the_correction": 10.8, "charges": [{"charge": "+1", "starting_structures": "29", "hydrogen_is": "H on metal", "hydrogen": [{"nearest_O_Å": 2.709, "its_metals": "Ga at 1.55 Å (3 O)", "Bader_charge_e": -0.39}], "from_the_chosen_site_Å": 0.47, "film's_change": {"furthest_move": "O by 1.18 Å", "move_over_0.5_Å": "2 O and 1 Ga", "bonds_broken": "1 Ga–O and 3 Zn–O", "bonds_made": "1 Ga–O"}, "atoms_within_3.5_Å_xyz": "H 0.00 0.00 0.00; Ga -1.51 0.35 0.01; O 1.27 1.33 1.98; Ga 1.52 2.32 0.11; O 0.59 -2.46 -1.28; O -1.95 1.43 -1.48; O -2.17 1.21 1.50; Ga 1.58 -1.24 -2.19; O -2.87 -0.86 -0.55; Zn -0.38 1.51 -2.65; O 1.06 2.37 -1.67; O -2.07 -1.64 1.85; Zn 0.73 -0.25 3.14; O 0.46 -0.23 -3.29; O 2.98 -0.18 -1.64", "H's_wavenumbers_cm⁻¹": [1913, 636, 563], "formation_energy_eV": {"r²SCAN": 4.19, "HSE06": 4.36, "DD-PBE0": 4.95, "HISS": 4.98, "HSE06, relaxed": 4.37}, "of_which_the_images'_correction_in_r²SCAN_eV": 0.08, "to_add_for_a_free_energy_eV": {"note": "Those two gases can't be in equilibrium together. In H₂, water sets a far lower potential for O, which wasn't calculated."}}, {"charge": "0", "starting_structures": "10, of which 1 trapped their charge elsewhere in the film and 2 gave electrons to the conduction band", "hydrogen_is": "H on metal", "hydrogen": [{"nearest_O_Å": 2.848, "its_metals": "Ga at 1.63 Å (3 O), Ga at 2.03 Å (3 O)", "Bader_charge_e": -0.39}], "trapped_electrons": {"of_the_highest_filled_level": "Ga with 3 O has 25% (and gains 0.49 e), Ga with 3 O has 8% (and gains 0.30 e)", "closest_of_those_metals": "Ga–Ga at 3.48 Å, against 3.27 in the perfect film"}, "from_the_chosen_site_Å": 0.68, "film's_change": {"furthest_move": "Zn by 0.49 Å", "bonds_broken": "1 Zn–O", "bonds_made": "1 Zn–O"}, "trapped_electrons'_Kohn–Sham_level_eV": {"r²SCAN": 0.37, "HSE06": -0.04, "DD-PBE0": -1.06, "HISS": -0.49, "HSE06, relaxed": -0.3}, "formation_energy_eV": {"r²SCAN": 5.28, "HSE06": 5.25, "DD-PBE0": 5.36, "HISS": 5.63, "HSE06, relaxed": 5.24}}, {"charge": "−1", "starting_structures": "75, of which 14 gave electrons to the conduction band, 1 went to another place or bonding and 2 trapped their charge elsewhere in the film", "hydrogen_is": "H on metal", "hydrogen": [{"nearest_O_Å": 2.162, "its_metals": "Ga at 1.53 Å (3 O)", "Bader_charge_e": -0.35}], "trapped_electrons": {"of_the_highest_filled_level": "Ga with 3 O has 13% (and gains 0.59 e), Zn with 3 O has 11% (and gains 0.32 e), Ga with 3 O has 9% (and gains 0.42 e)", "closest_of_those_metals": "Zn–Ga at 2.54 Å, against 3.01 in the perfect film"}, "from_the_chosen_site_Å": 1.16, "film's_change": {"furthest_move": "O by 2.23 Å", "move_over_0.5_Å": "8 O, 4 Zn and 2 Ga", "bonds_broken": "2 Ga–O and 9 Zn–O", "bonds_made": "1 Ga–O and 7 Zn–O"}, "atoms_within_3.5_Å_xyz": "H 0.00 0.00 0.00; Ga 0.73 -0.31 -1.31; O -0.46 1.46 1.53; O 0.78 -2.17 -1.52; Ga -2.22 1.39 0.93; Ga 0.66 2.68 0.61; O -0.17 0.38 -2.82; O 2.46 0.36 -1.44; Zn 1.61 -2.66 0.15; O 0.61 2.90 -1.23; Zn -0.99 2.25 -2.10; O 2.84 -1.34 0.88; O -3.30 0.04 0.03; Zn 3.23 0.54 0.45; O -2.24 2.40 -0.64; O 2.40 2.24 0.96; Zn 0.17 0.88 3.32; O -2.46 -0.61 2.36", "H's_wavenumbers_cm⁻¹": [2082, 608, 520], "trapped_electrons'_Kohn–Sham_level_eV": {"r²SCAN": -1.34, "HSE06": -2.21, "DD-PBE0": -3.36, "HISS": -2.9, "HSE06, relaxed": -2.18}, "formation_energy_eV": {"r²SCAN": 5.04, "HSE06": 4.64, "DD-PBE0": 4.2, "HISS": 4.6, "HSE06, relaxed": 4.61}, "of_which_the_images'_correction_in_r²SCAN_eV": 0.15, "to_add_for_a_free_energy_eV": {"note": "Those two gases can't be in equilibrium together. In H₂, water sets a far lower potential for O, which wasn't calculated."}}], "level_(+1/−1)_from_the_conduction_edge_eV": {"r²SCAN": 0.43, "HSE06": 0.14, "DD-PBE0": -0.37, "HISS": -0.19, "HSE06, relaxed": 0.12}, "stable_charge_at_the_conduction_edge,_before_any_hop": {"r²SCAN": "+1", "HSE06": "+1", "DD-PBE0": "−1", "HISS": "−1", "HSE06, relaxed": "+1"}, "those_methods_agree_on_it": false, "formation_energy_of_this_site's_vacancy_with_no_H,_before_any_settling_elsewhere,_by_charge_eV": {"+2": {"r²SCAN": 4.99, "HSE06": 5.3, "DD-PBE0": 6.41, "HISS": 6.22, "HSE06, relaxed": 5.33}, "0": {"r²SCAN": 4.43, "HSE06": 4.28, "DD-PBE0": 4.41, "HISS": 4.74, "HSE06, relaxed": 4.28}}, "energy_of_filling_it_from_H₂,_for_each_H,_with_electrons_at_the_conduction_edge_eV": {"from charge 0 to +1": {"r²SCAN": -0.24, "HSE06": 0.08, "DD-PBE0": 0.54, "HISS": 0.24, "HSE06, relaxed": 0.1}, "from charge +2 to +1": {"r²SCAN": -0.8, "HSE06": -0.94, "DD-PBE0": -1.46, "HISS": -1.24, "HSE06, relaxed": -0.96}}, "repeats": [{"method": "Exact exchange with RPA correlation in our DFT code, on r²SCAN's orbitals, with a screening cutoff of 200 eV and at the same k-point and structures. The program warns of so coarse a mesh, but in one InGaZnO₄ cell a 2×2×2 one moved a level and two barriers by under 0.01 eV (about 1% of a barrier). The gap and the edge are G₀W₀'s, on r²SCAN, with a 2×2×2 mesh and a screening cutoff of 100 eV, and the images' correction is r²SCAN's.", "cell's_gap_eV": 3.86, "level_(+1/−1)_from_the_conduction_edge_eV": -0.29}], "notes": ["At charge 0, in r²SCAN, HSE06, HISS and relaxed HSE06, the highest filled level lies over the conduction edge or within 0.6 eV of it, so in a larger cell the band may take its electrons."], "note_on_the_runs": "A run of rough relaxations has up to four, with the time of all and the steps of the longest.", "run_times": ["rough r²SCAN relaxations of a search, in our DFT code, 49 runs (162 atoms): 54 to 2,328 s each on 4 vCPUs (AMD EPYC, Intel Xeon).", "relaxations with a learned potential, and not DFT, 3 runs (162 atoms): 3 to 7 s each on one shared H100.", "r²SCAN relaxation and single point, in our DFT code, 5 runs (162 atoms): 178 to 624 s each on 8 vCPUs (AMD EPYC, Intel Xeon).", "single points in HSE06, DD-PBE0, HISS, with the search for lower states, in our DFT code, 4 runs (162 atoms): 41 to 110 s each on one H100.", "HSE06 relaxation and single point, in our DFT code, 4 runs (162 atoms): 22 to 41 s each on one H100.", "r²SCAN force constants by finite differences, in our DFT code, 3 runs (162 atoms): 183 to 645 s each on 8 vCPUs (AMD EPYC, Intel Xeon).", "the molecule O₂ in each method, in our DFT code (2 atoms): 79 s on one H200.", "the molecule H₂ in each method, in our DFT code (2 atoms): 50 s on one H200.", "single point with r²SCAN, then GW, in our DFT code (162 atoms): 35 s on one H100.", "single point with r²SCAN, then the RPA, in our DFT code, 2 runs (162 atoms): 80 to 82 s each on one H100.", "single points in r²SCAN, HSE06, DD-PBE0, HISS, with the search for lower states, in our DFT code (162 atoms): 117 s on one H100.", "single points in HSE06, with the search for lower states, in our DFT code (162 atoms): 39 s on one H100."]}